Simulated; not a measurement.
{"formula": "CaPd12B4", "space_group": "Im-3", "property": "plasma frequency and Fermi velocity", "method": {"name": "r²SCAN", "program": "The DFT code and BoltzTraP2 26.3.1", "known_error": "In our tests on 28 metals, its plasma frequencies missed the measured ones by 13% in the median and were mostly too high, most of all in the magnets Fe and FeSn, at 1.7 and 2.6 times the measured."}, "notes": ["BoltzTraP2 interpolated the bands from 2493 irreducible k-points. The sums over the Fermi surface are at 300 K, without spin–orbit coupling. The plasma frequency is Drude's, unscreened. All electrons are taken to have one mean free path λ, which isn't calculated. Correlations that make electrons heavier are left out."], "values": {"plasma_frequency_eV": 2.85, "rms_fermi_velocity_1e5_m_per_s": 3.79, "resistivity_times_mean_free_path_1e-16_ohm_m2": 25.0}, "structure": {"cell": {"a": 7.837}, "sites": [["Ca", "2a", 0, 0, 0], ["Pd", "24g", 0, 0.1811, 0.3226], ["B", "8c", 0.25, 0.25, 0.25]], "relaxed_in": "r²SCAN", "starting_structure": "a calculated one from the Alexandria database"}, "ground_state": {"method": "r²SCAN", "program": "dft", "energy_above_hull_meV_per_atom": 68, "magnetic_order": "none"}, "notes_on_the_results": {"notes": ["On their own k-mesh, these sums have 0.31 states per eV and atom at the Fermi level."]}, "run_times": {"this_property": ["r²SCAN single point with band energies (17 atoms, 6×6×6 k-mesh, bands at 24 k-points): 25 s on 4 vCPUs (Intel Xeon).", "r²SCAN single point with band energies, 14 runs (17 atoms, 6×6×6 k-mesh): from 16 s (bands at 148 k-points) to 69 s (bands at 320 k-points) on 16 vCPUs (Intel Xeon), summing to 9.5 min.", "BoltzTraP2, band interpolation and Boltzmann transport, 6 runs (17 atoms): from 4 s (5 bands, 24 irreducible k-points) to 78 s (6 bands, 2,493 irreducible k-points) on 4 vCPUs (AMD EPYC), summing to 1.8 min.", "Together these used 2.7 vCPU-hours."]}}